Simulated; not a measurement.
{"formula": "YAuSn", "space_group": "P6_3mc", "property": "optical response and colour of a metal", "method": {"name": "r²SCAN", "program": "dft", "known_error": "In our tests on 21 metals, its reflectance near 633 nm missed the measured one by 4 percentage points in the median, but by 19 to 28 in copper, TiN and AuAl₂, and in an earlier test by 38 in VN."}, "notes": ["The spectrum is that of independent particles, without local fields or spin–orbit coupling. The free electrons' damping isn't calculated, but taken as 0.1 eV. The transitions between bands are smeared by 0.1 eV, and their lifetimes, which would smooth peaks and dips, are left out.", "A reflectance is a flat surface's at normal incidence, and the colour is that of its mirror reflection in daylight. They and ε are means over polarisations. The film is free-standing and has that mean ε, and the sunlight is AM1.5G. The sphere is far smaller than the wavelength, and a value for a range is a mean over photon energy.", "r²SCAN puts the filled d bands of Au too high, so any transitions from them begin too low, in a true metal by some tenths of an eV.", "The lowest plasmon is taken as the first energy at which ε₁ rises through zero with an ε₂ under 2, or under 5 if that zero is sharp. The strongest peak of energy loss can lie far higher. Over 8 eV ε₁ often grazes zero, so the plasmon can be many eV wide, and another zero could have counted. Its energy hasn't been tested against measurement.", "The remaining notes are on the crystal's structure and ground state.", "A real form can lie above another if it is made at high pressure or temperature. DFT can also misrank two forms, as r²SCAN puts rutile above anatase, and hcp Co above bcc."], "values": {"unscreened_plasma_energy_of_free_electrons_eV": 1.56, "least_unscreened_plasma_energy_over_polarisations_eV": 1.03, "polarisation_of_plasmon_and_onset": "across c", "lowest_plasmon_eV": 13.25, "interband_onset_eV": null, "reflectance_percent": {"450 nm": 56, "550 nm": 57, "633 nm": 56, "650 nm": 55}, "permittivity_at_633_nm": {"ε1": 20, "ε2": 30}, "interband_ε2": {"0.5 eV": 1.2, "0.75 eV": 7.6, "1 eV": 20, "1.25 eV": 15, "1.5 eV": 14, "2 eV": 31, "3 eV": 14, "5 eV": 8.4}, "colour_CIELAB": {"L*": 80, "a*": -2, "b*": 1, "C*": 2}, "sunlight_absorbed_by_an_opaque_piece_percent": 49, "daylight_through_a_10_nm_film_percent": 14, "width_of_hyperbolic_range_eV": 0.0, "absorption_of_a_small_sphere_in_water_um2_per_um3": {"400 to 700 nm": 11, "700 to 1350 nm": 2.5}, "mean_interband_ε2_from_800_to_2500_nm": 12}, "structure": {"cell": {"a": 4.669, "c": 7.481}, "sites": [["Y", "2a", 0, 0, 0], ["Au", "2b", "1/3", "2/3", 0.1711], ["Sn", "2b", "1/3", "2/3", 0.775]], "relaxed_in": "r²SCAN", "starting_structure": "a measured one from the Crystallography Open Database"}, "ground_state": {"method": "r²SCAN", "program": "dft", "energy_above_hull_meV_per_atom": 51, "magnetic_order": "none"}, "notes_on_the_results": {"notes": ["The free electrons' plasma energy is 1.56 eV (1.8 across c and 1.0 along c). The plasmon is given for light polarised across c, where the crystal conducts best. That polarisation's ε₁ first rises through zero at 0.36 eV, but with an ε₂ of 9.4 that is too damped to count as a plasmon. The lowest zero that is sharp, or has little loss, is the plasmon at 13.25 eV.", "Up to 8 eV, the mean ε₂ of the transitions between bands has local peaks of 19 at 1.0 eV and 32 at 2.2 eV. For light polarised across c, the ε₂ of the transitions between bands is already over 1 at 0.3 eV, the lowest energy that is looked at, so no onset is given. A clear window, in which it stays under 1 just above the plasmon, is looked for only where the plasmon lies under 5 eV.", "The absorption of a small sphere of it in water has no strong, clear peak between 0.5 and 5 eV, but rises to 65 μm² per μm³ by 5 eV. The sphere's plasmon needs ε₁ near −3.5 and a small ε₂.", "From 2.40 eV to 3.88 eV, ε₁ is negative for one polarisation and positive for another, and that is the widest of several such stretches. But to count as hyperbolic it has to be larger in size than ε₂ in both, and no such range is 0.05 eV wide. Within that stretch it comes nearest at 3.33 eV, where ε is 3.1 + 15i across c and −2.2 + 10i along c.", "The remaining notes are on the crystal's structure and ground state.", "The crystal lies 51 meV per atom above another structure of this formula, one built by analogy with a form of HoAuSn, in space group F-43m."]}, "run_times": {"this_property": ["r²SCAN single point with independent-particle optics (6 atoms, 486 k-points, 50 empty bands): 14 min on 4 vCPUs (AMD EPYC)."]}}